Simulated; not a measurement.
{"step": "Al(CH3)Cl2* → Al(CH3)Cl* + Cl*", "face": "Cu(111)", "about": "Part of a network of reactions for the thermal atomic layer deposition of Cu on itself. The slab was cut from the crystal at rev-vdW-DF2's lattice (a = 3.608 Å), and is 6.2 Å thick, with its lowest 50% of atoms held. In rev-vdW-DF2's tests of this slab with Cl, CO and an adatom, a finer k-mesh than the energies' moved an energy of adsorption by up to 0.02 eV (1.4%), a wider cell (where the site was the same) by 0.03 eV (2.2%), and more held layers by 0.04 eV (3.0%), where the percentages are of those energies' mean size.", "method": "Plane-wave PAW DFT in our DFT code. rev-vdW-DF2 made the structures and vibrations, from starts that learned potentials proposed, and r²SCAN+rVV10, optB88-vdW and RPBE are single points on those structures. optB88-vdW is close kin to rev-vdW-DF2, so their agreement shows little, and RPBE has no dispersion, so it binds large fragments too weakly. A star marks what is adsorbed. Each fragment is alone in its cell on a clean face, where a film that grows is crowded and rough. Energies are electronic, with no zero-point energy unless they say so. The slab is Cu64, with its lowest 32 atoms held, in a cell of 0.90 nm² by 25 Å, with a dipole correction. Its k-mesh is 2×2 shifted for structures and 4×4 shifted for energies, which are extrapolated from a Gaussian smearing of 0.2 eV. Each energy had a search for lower electronic states. rev-vdW-DF2's also tested for a magnet, and the other methods have spin only where it found one. Wavenumbers are with the slab held still, so by the reduced mass the stretch of a bond to one of its atoms is too low, by up to about half where that atom is much the lighter. Reactants and products are each at their lowest found, and apart, from runs that aren't among those timed here. Free molecules and solids were relaxed in rev-vdW-DF2 too, in cells and meshes of their own, and each method has one cutoff for them and the slab. Atoms count as bonded within 1.22 times the sum of their covalent radii plus 0.1 Å, and hollows of different stacking aren't told apart.", "search": "The learned potential PET-MAD began 18 scans and 40 guesses with the bonds half made, and refined the lowest, which it also tried at 24 other places. Another learned potential climbed from 32 copies of the lowest tops. DFT tried 4 of the lowest paths, and a lower one may exist. Moves between sites and conformers are taken to be faster than the step. One calculator jumped between all these structures, which is the likely cause of any warning on its trajectory's energy.", "known_errors": ["Against 15 barriers of small molecules on Ru, Rh, Ir and NiAl, derived from measurements (three are those of functionals that match molecular beams, one of them RPBE), the mean absolute error was 0.41 eV (46% of the mean size) in rev-vdW-DF2, 0.50 (55%) in r²SCAN+rVV10, 0.35 (39%) in optB88-vdW and 0.16 (18%) in RPBE. On average rev-vdW-DF2 put the 7 from the gas 0.56 eV (77%) too low, the 5 splittings on the surface 0.29 eV (31%) too low and the 3 recombinations 0.28 eV (22%) too high. In rev-vdW-DF2, 29 differences between them of over 0.2 eV (0.87 on average) were 58% off, and 86% had the right sign. So rev-vdW-DF2 missed our pass mark (0.2 eV and 25%, with differences under 50% off and 85% right in sign). RPBE met it. Trends between faces are barely tested. No measured case had a halogen, a precursor or a large ligand, or was on Mo or a silicide.", "In all 26 whole reactions that were checked against tabulated enthalpies (of metal halides, carbonyls and RuO₄), all four methods put the way from the gaseous precursor to the film too far uphill, by a mean 1.6 to 1.9 eV a molecule (47% to 57% of the mean size). Their spread doesn't show this error, and how it's shared among the steps is unknown.", "A random 162 steps were searched again on PET-MAD alone, about three times as hard and from another seed. In rev-vdW-DF2 its top was over 0.1 eV lower (about 14% of a typical barrier) in 24, and that much higher in 11. Only 10 of the lower ones were converged saddles that lead to the products, and those were at most 0.5 eV lower.", "As a test of the program alone, VASP made r²SCAN+rVV10 single points on the same structures for 1099 steps of smaller fragments without spin. Its barriers differed from our DFT code's by a mean 0.004 eV (0.6% of their mean size), and by at most 0.03."], "outcome": "The top is a saddle that was converged on DFT's forces, with a negative curvature along its mode. DFT relaxations from its two sides gave the structures before and after it. Those could stop at 0.05 eV/Å, so either may be a shelf and no true minimum.", "top_above_the_reactants_eV": {"rev-vdW-DF2": 0.27, "r²SCAN+rVV10": 0.25, "optB88-vdW": 0.3, "RPBE": 0.33, "range": "0.08 eV, 28% of their mean size (0.05 eV without RPBE)"}, "top_above_the_free_molecule_eV": {"rev-vdW-DF2": -0.94, "r²SCAN+rVV10": -1.35, "optB88-vdW": -0.94, "RPBE": 0.18, "range": "1.53 eV, 179% of their mean size (0.41 eV without RPBE)", "signs": "differ, but only by RPBE's"}, "reaction_energy_eV": {"rev-vdW-DF2": 0.21, "r²SCAN+rVV10": 0.15, "optB88-vdW": 0.26, "RPBE": 0.24, "range": "0.11 eV, 51% of their mean size (0.11 eV without RPBE)", "signs": "agree"}, "rates": {"about": "By transition-state theory, at kT/h over the highest in free energy of the top and the two sides, with no tunnelling, diffusion or count of equivalent paths. Where two fragments meet, a constant is per site, and is to be multiplied by both coverages. The adsorbate's atoms vibrate harmonically on a rigid slab, with imaginary modes and those under 50 cm⁻¹ raised to that, which understates the entropy of what is loosely bound.", "°C": [200, 300, 400], "forward": {"rev-vdW-DF2_zero_point_change_to_the_top_eV": -0.02, "rev-vdW-DF2_prefactor_over_the_top_at_300_°C_per_s": "7.0e+12", "log10_rate_constant_per_s": {"rev-vdW-DF2": [10.2, 10.7, 11.0], "r²SCAN+rVV10": [10.4, 10.8, 11.2], "optB88-vdW": [9.8, 10.4, 10.8], "RPBE": [9.5, 10.1, 10.5], "range": [0.9, 0.7, 0.7], "range_without_RPBE": [0.6, 0.4, 0.4]}}, "backward": {"rev-vdW-DF2_zero_point_change_to_the_top_eV": -0.01, "rev-vdW-DF2_prefactor_over_the_top_at_300_°C_per_s": "2.6e+12", "log10_rate_constant_per_s": {"rev-vdW-DF2": [11.8, 12.0, 12.0], "r²SCAN+rVV10": [11.4, 11.6, 11.7], "optB88-vdW": [12.0, 12.1, 12.2], "RPBE": [11.5, 11.6, 11.8], "range": [0.6, 0.5, 0.5], "range_without_RPBE": [0.6, 0.5, 0.5]}}, "from_the_gas": {"about": "Of an ideal gas that is trapped at every collision, and then either leaves or takes this step, on 15 sites a nm².", "collisions_per_site_and_s_at_10_Pa": [7600.0, 6900.0, 6400.0], "log10_chance_per_collision": {"rev-vdW-DF2": [0.0, 0.0, 0.0], "r²SCAN+rVV10": [0.0, 0.0, 0.0], "optB88-vdW": [0.0, 0.0, 0.0], "RPBE": [-6.3, -5.8, -5.4], "range": [6.3, 5.8, 5.4], "range_without_RPBE": [0.0, 0.0, 0.0]}}}, "in_rev-vdW-DF2": {"apart": {"Al(CH3)Cl2*": "Al to 3 Cu; Cl to 1 Cu (×2)", "Al(CH3)Cl*": "Al to 3 Cu; Cl to 1 Cu", "Cl*": "Cl to 3 Cu"}, "along_the_path": {"before": {"eV_against_the_top_on_the_structures_mesh": -0.3, "parting_Al1–Cl7_Å": 2.24, "bonded": "Al to 3 Cu; Cl to 1 Cu (×2)"}, "top": {"eV_against_the_top_on_the_structures_mesh": 0.0, "parting_Al1–Cl7_Å": 3.52, "bonded": "Al to 3 Cu; Cl to 1 Cu; Cl to 2 Cu"}, "after": {"eV_against_the_top_on_the_structures_mesh": -0.09, "parting_Al1–Cl7_Å": 4.48, "bonded": "Al to 3 Cu; Cl to 1 Cu; Cl to 3 Cu"}}, "at_the_top": {"bonds_to_the_slab_Å": {"Al1–Cu(s)": [2.48, 2.51, 2.76], "Cl6–Cu(s)": [2.51], "Cl7–Cu(s)": [2.33, 2.35]}, "own_bonds_Å": {"Al1–C2": 1.95, "C2–H3": 1.1, "C2–H4": 1.1, "C2–H5": 1.1, "Al1–Cl6": 2.25}, "bader_charge_e": -0.07, "bader_charges_e": {"Al1": 1.86, "C2": -0.73, "H3": 0.02, "H4": 0.02, "H5": 0.01, "Cl6": -0.73, "Cl7": -0.52}, "work_function_eV": {"clean": 5.02, "with_it": 5.03}, "d_band_centre_of_the_bonded_atoms_when_clean_eV": -2.44, "largest_move_of_a_slab_atom_Å": 0.1, "wavenumbers_cm-1": "55i 23 41 57 67 83 115 121 134 211 221 350 611 635 664 1160 1386 1393 2933 3011 3027", "structure_Å": "Al1 0.00 0.00 2.08; C2 -0.81 -0.68 3.71; H3 -1.21 0.15 4.31; H4 -0.05 -1.20 4.32; H5 -1.63 -1.38 3.50; Cl6 1.73 1.35 2.56; Cl7 2.81 -2.11 1.98; Cu(s) 0.88 -1.01 -0.05; Cu(s) -0.39 1.20 -0.05; Cu(s) -1.60 -0.99 0.05; Cu(s) 2.20 1.24 0.10; Cu(s) 2.19 -3.26 0.05; Cu(s) 3.52 -0.98 0.05"}}, "notes": ["No barrier was sought between the gas and its adsorbed state."], "run_times": ["a search for a fragment's poses with the learned potential PET-MAD (71 atoms): 393 s on 16 vCPUs (AMD EPYC).", "a search for a step's saddles with the learned potential PET-MAD (71 atoms): 878 s on 16 vCPUs (Intel Xeon).", "rev-vdW-DF2 search for a saddle and its ends in our DFT code, with the learned potential PET-MAD choosing the steps, 2 runs (71 atoms): 458 to 844 s each on 16 vCPUs (AMD EPYC, Intel Xeon).", "rev-vdW-DF2 relaxation of a slab in our DFT code (64 atoms): 33 s on 16 vCPUs (AMD EPYC).", "rev-vdW-DF2 single point on a slab in our DFT code, with a search for lower electronic states, 3 runs (64 to 71 atoms): 22 to 465 s each on 16 vCPUs (AMD EPYC).", "r²SCAN+rVV10 single point on a slab in our DFT code, with a search for lower electronic states, 2 runs (64 to 71 atoms): 210 to 257 s each on 16 vCPUs (AMD EPYC).", "optB88-vdW single point on a slab in our DFT code, with a search for lower electronic states, 2 runs (64 to 71 atoms): 73 to 93 s each on 16 vCPUs (AMD EPYC, Intel Xeon).", "RPBE single point on a slab in our DFT code, with a search for lower electronic states, 2 runs (64 to 71 atoms): 50 to 191 s each on 16 vCPUs (AMD EPYC, Intel Xeon).", "searches for saddles and their ends with a learned potential, and not DFT (71 atoms): 18 s on one shared H100.", "rev-vdW-DF2 force constants of an adsorbate by finite differences in our DFT code, 2 runs (71 atoms): 260 to 991 s each on 16 vCPUs (AMD EPYC, Intel Xeon)."]}